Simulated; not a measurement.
{"formula": "Tl3Mg2US6", "space_group": "C2/m", "property": "Bader charges", "method": {"name": "r²SCAN, with Bader's analysis of the density", "program": "our DFT code", "known_error": "In our tests on over 100 crystals, our DFT code's and VASP's mean charges of an element differed by 0.01 e in the median, and by about 0.3 e at most, in perchlorates, where our DFT code's match a calculation with all the electrons."}, "notes": ["A Bader charge is not an oxidation state: in a salt it's usually smaller, and in an alloy it also counts how the atoms share the space.", "Our own script averages the atoms' charges, and gives any maximum of the density on a bond between two like atoms of a non-metal or metalloid to those atoms.", "The values leave out spin–orbit coupling.", "The remaining notes are on the crystal's structure and ground state.", "A partly filled 5f shell has several states in r²SCAN, and a calculation can end in one that is up to 0.1 eV per atom above the lowest, with another gap and another ranking of the magnetic orders.", "The ground state's moments on uranium are the spins alone, without the orbital moments that spin–orbit coupling brings. The real moments on uranium, and their order, may be quite different, or they may vanish.", "r²SCAN puts the filled 5f levels of uranium too high and the empty ones too low, so the real gap may be much wider than r²SCAN's.", "With spin–orbit coupling a gap in r²SCAN is usually too narrow, so it needn't be nearer the real one than the gap without.", "r²SCAN can choose the wrong magnetic order, or give one to a crystal that really has none."], "structure": {"cell": {"a": 6.658, "b": 11.537, "c": 7.83, "beta": 106.38}, "sites": [["Tl", "2a", 0, 0, 0], ["Tl", "4g", 0, 0.3319, 0], ["Mg", "4h", 0, 0.1666, 0.5], ["U", "2d", 0, 0.5, 0.5], ["S", "4i", 0.2339, 0, 0.6933], ["S", "8j", 0.2291, 0.3349, 0.6911]], "relaxed_in": "r²SCAN", "starting_structure": "a calculated one from the Alexandria database"}, "values": {"mean_charges_e": {"Tl": 0.61, "Mg": 1.71, "U": 2.18, "S": -1.24}, "mean_basin_volumes_Å3": {"Tl": 28.5, "Mg": 6.0, "U": 18.2, "S": 28.8}}, "ground_state": {"method": "r²SCAN", "program": "our DFT code", "energy_above_hull_meV_per_atom": 0, "magnetic_order": "antiferromagnetic"}, "run_times": {"this_property": ["Our DFT code, r²SCAN single point with Bader charges (24 atoms, 80 k-points, spin-polarised): 31 s on 16 vCPUs (Intel Xeon)."]}}